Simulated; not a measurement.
{"formula": "HfZr3O8", "space_group": "I-42m", "property": "second-order optical susceptibility", "method": {"name": "r²SCAN perturbation theory to third order, for the electrons at low frequency with the ions held", "program": "The DFT code, with our own scripts for the figures over directions", "known_error": "In our tests on 17 crystals with gaps over 1.5 eV in r²SCAN, a main entry was typically 15% from the one measured with infrared light and at worst 3 times it, in NaNO₂, and small entries were far rougher."}, "notes": ["The response has local fields but no excitons, and keeps r²SCAN's own gap, which is about 4.8 eV on its k-mesh, though a mesh can miss the band edges.", "d is half of χ⁽²⁾, in Voigt's notation with x, y and z along a, b and c. Symmetry, and Kleinman's at low frequency, gives the entries that aren't listed, and all change sign in the inverted crystal.", "A powder's d is Kurtz and Perry's root mean square over orientations, which ignores phase matching. The largest d is a size, without its sign.", "A direction in square brackets is a lattice vector's.", "The values leave out spin–orbit coupling.", "The remaining notes are on the crystal's structure and ground state.", "The gap in r²SCAN is typically 20 to 30% too narrow, by our tests."], "values": {"powder_d_pm_per_V": 0.45, "largest_d_with_pump_and_harmonic_polarised_alike_pm_per_V": 0.61, "light_polarised_for_that_d": "along [221]", "d_pm_per_V": {"d14": -0.53}, "refractive_indices_for_light_polarised": {"across c": 2.274, "along c": 2.148}, "miller_ratio_pm_per_V": 0.007}, "structure": {"cell": {"a": 5.084, "c": 10.444}, "sites": [["Hf", "2a", 0, 0, 0], ["Zr", "2b", 0, 0, 0.5], ["Zr", "4d", 0, 0.5, 0.25], ["O", "8i", 0.2487, 0.2487, 0.098], ["O", "8i", 0.2501, 0.2501, 0.8487]], "relaxed_in": "r²SCAN", "starting_structure": "an ordered model of a disordered alloy, made by putting other elements into a structure from the Materials Project or the Crystallography Open Database and relaxing it with the learned potential PET-OMat"}, "ground_state": {"method": "r²SCAN", "program": "dft", "energy_above_hull_meV_per_atom": 32, "magnetic_order": "none"}, "notes_on_the_results": {"notes": ["Miller's ratio is the powder's d over the cube of the mean linear susceptibility. The run bounds its own numerical error at 0.01 pm/V in an entry of d."]}, "run_times": {"this_property": ["r²SCAN DFPT Raman tensors and χ⁽²⁾ with their ground state (12 atoms, 3×3×3 k-mesh, 4×4×4 k-mesh for the density and further k-points of its own for the field's response): 16 s on 16 vCPUs (AMD EPYC)."]}}